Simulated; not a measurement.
{"formula": "K4Na2BiSb", "space_group": "P-6m2", "property": "refractive index and optical absorption", "method": {"name": "r²SCAN+rVV10 by independent particles, moved to HSE06's gap, without excitons, local fields, phonons or spin–orbit coupling", "program": "dft", "known_error": "In our test on PbTe, whose gap spin–orbit coupling nearly closes, this method falsely made it a solar cell of 28% efficiency."}, "notes": ["If p, d or f levels of Bi and Sb form a band edge, spin–orbit coupling mixes them, which can brighten a weak or forbidden transition, though not one that parity forbids, and can shrink the spread between polarisations.", "The onsets share the error of HSE06's gap. In our tests on 56 compounds of Tl, Pb or Bi, HSE06 without spin–orbit coupling missed the measured gap by 0.5 eV on average, and was usually too wide.", "The remaining notes are on the crystal's structure and ground state.", "The ground state's two gaps alone don't show whether spin–orbit coupling has inverted the bands.", "Without spin–orbit coupling, the gap in r²SCAN+rVV10 of a compound of Pb, Bi or Po can be far wider than the real one, as it is in PbTe and Bi₂Te₃.", "With spin–orbit coupling a gap in r²SCAN+rVV10 is usually too narrow, unless the bands are inverted, so it needn't be nearer the real one than the gap without."], "caution": "Some of these results are doubtful; see the notes after them.", "values": {"refractive_index_at_long_wavelengths": 2.68, "electronic_permittivity": 7.19, "refractive_index_at_589_nm": 3.44, "refractive_index_at_589_nm_by_polarisation": {"across c": 3.53, "along c": 3.27}, "birefringence_at_long_wavelengths": 0.113, "birefringence_at_589_nm": 0.263, "abbe_number": null, "onset_of_direct_absorption_at_1_per_μm_eV": 0.87, "onset_above_band_gap_eV": 0.22, "onset_of_direct_absorption_at_10_per_μm_eV": 1.96, "direct_absorption_at_589_nm_per_μm": 19, "efficiency_of_an_ideal_solar_cell_0.5_μm_thick_by_direct_absorption_percent": 18.7}, "structure": {"cell": {"a": 5.633, "c": 10.993}, "sites": [["K", "2g", 0, 0, 0.3378], ["K", "2h", "1/3", "2/3", 0.1669], ["Na", "1e", "2/3", "1/3", 0], ["Na", "1f", "2/3", "1/3", 0.5], ["Bi", "1a", 0, 0, 0], ["Sb", "1d", "1/3", "2/3", 0.5]], "relaxed_in": "r²SCAN+rVV10", "starting_structure": "a calculated one from the Open Quantum Materials Database"}, "ground_state": {"method": "r²SCAN+rVV10", "program": "dft", "energy_above_hull_meV_per_atom": 1, "magnetic_order": "none"}, "notes_on_the_results": {"notes": ["Spin–orbit coupling takes much of HSE06's gap, so this spectrum, which lacks it, may be far from the real one.", "Every transition is moved up by 0.08 eV, which makes the least direct gap 0.65 eV, as in HSE06. That is also its band gap.", "The transition across r²SCAN+rVV10's least direct gap, at Γ, is weak: its Kane energy 2|p|²/m is 0.92 eV, as a mean over polarisations (1.4 across c and 0.00 along c). That is summed over the 2 transitions within about 0.03 eV of the lowest. The first transition at that point whose mean Kane energy is 1 eV or more lies 0.20 eV higher.", "Some polarisation reaches 1 per μm at 0.84 eV, and at 1.11 eV all of them do, a spread of 0.27 eV. By axis, it is first reached at 0.84 eV across c and 1.11 eV along c.", "Up to 8 eV, the mean ε₂, smoothed by 0.1 eV, has peaks of 10 at 2.4 eV and 10 at 3.6 eV.", "Light of 589 nm lies above the direct gap, so the index there is the real part of a complex one, which we haven't tested and which can change fast with the wavelength. The mean index doesn't rise from 656 nm to 486, where it is 3.19 and 2.39, so it has no Abbe number.", "Sunlight (AM1.5G) offers 61.1 mA/cm² above the band gap of 0.65 eV, of which a film 500 nm thick on a mirror, with no reflection at its front, absorbs 54.0. With only the radiative loss of a perfect absorber with that gap, a film's efficiency would be 18.7%.", "Spin–orbit coupling, which is left out, narrows the least direct gap by 0.49 eV, and may move the onsets by as much. A solar cell's efficiency could be far from this one.", "Spin–orbit coupling may invert these bands, which would make this spectrum's edge false."]}, "run_times": {"this_property": ["HSE06 single point with band energies (8 atoms, 75 k-points, bands at 6 k-points): 30 s on 16 vCPUs (AMD EPYC).", "r²SCAN+rVV10 single point with independent-particle optics (8 atoms, 196 k-points, 94 bands, k·p interpolation between the k-points): 2.1 min on 4 vCPUs (Intel Xeon).", "r²SCAN+rVV10 single point with independent-particle optics (8 atoms, 196 k-points, 1 k-point for the optics, 15 empty bands): 70 s on 4 vCPUs (Intel Xeon).", "Together these used 21 vCPU-minutes."]}}